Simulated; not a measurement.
{"formula": "ZrAl2", "space_group": "P6_3/mmc", "property": "shifts of the vibrations at Γ with pressure", "method": {"name": "harmonic modes at Γ, from force constants by perturbation theory in r²SCAN, in cells with 2% less and more volume, with the shape and atoms relaxed", "program": "The DFT code, with our own scripts for the modes and their slopes", "known_error": "In our only test on a metal, Sb, the slope was nearly twice the measured one, while in 14 insulators without moments, half of 62 measured slopes, all under 10 cm⁻¹ per GPa, were met within 0.4."}, "notes": ["A Grüneisen parameter is −d ln ν/d ln V, and a slope is that times the frequency over the bulk modulus, both at zero pressure and 0 K.", "In our tests, two codes' Grüneisen parameters differed by up to 0.15 for lines above 170 cm⁻¹, and mostly by up to 0.4 for those from 90 to 150, and none under 90 was compared. For a line near 90 cm⁻¹ that pressure softens fast, they were −5.9 and −4.4.", "In our tests on 20 non-magnetic metals in r²SCAN, 1.5 times the k-points along each axis changed the highest line's Grüneisen parameter by 3% or less in 18, and by 10 and 14% in the other two.", "The k-points can move a metal's low modes far: in our tests a denser mesh raised one by half in one metal, and made a large imaginary one real in another."], "caution": "Some of these results are doubtful; see the notes after them.", "structure": {"cell": {"a": 5.283, "c": 8.728}, "sites": [["Zr", "4f", "1/3", "2/3", 0.0646], ["Al", "2a", 0, 0, 0], ["Al", "6h", 0.8292, 0.6584, 0.25]], "relaxed_in": "r²SCAN", "starting_structure": "a calculated one from the Materials Project"}, "values": {"highest_mode_slope_cm-1_per_GPa": 5.9, "highest_mode_gruneisen_parameter": 1.49, "least_gruneisen_parameter_of_modes_from_50_cm-1": 1.19, "modes": [{"frequency_cm-1": 132, "symmetry": "E2u", "allowed_in": "neither Raman nor infrared", "gruneisen_parameter": 1.4, "slope_cm-1_per_GPa": 1.5, "kinetic_energy_and_motion": "Zr 85%, Al 15%"}, {"frequency_cm-1": 158, "symmetry": "E2g", "allowed_in": "Raman", "gruneisen_parameter": 1.4, "slope_cm-1_per_GPa": 1.8, "kinetic_energy_and_motion": "Zr 67%, Al 33%"}, {"frequency_cm-1": 171, "symmetry": "E1g", "allowed_in": "Raman", "gruneisen_parameter": 1.8, "slope_cm-1_per_GPa": 2.5, "kinetic_energy_and_motion": "Zr 100%"}, {"frequency_cm-1": 182, "symmetry": "A2g", "allowed_in": "neither Raman nor infrared", "gruneisen_parameter": 1.38, "slope_cm-1_per_GPa": 2.1, "kinetic_energy_and_motion": "Al 100%"}, {"frequency_cm-1": 182, "symmetry": "B1u", "allowed_in": "neither Raman nor infrared", "gruneisen_parameter": 1.37, "slope_cm-1_per_GPa": 2.0, "kinetic_energy_and_motion": "Al 100%"}, {"frequency_cm-1": 182, "symmetry": "E2u", "allowed_in": "neither Raman nor infrared", "gruneisen_parameter": 1.55, "slope_cm-1_per_GPa": 2.3, "kinetic_energy_and_motion": "Al 85%"}, {"frequency_cm-1": 184, "symmetry": "A1g", "allowed_in": "Raman", "gruneisen_parameter": 1.77, "slope_cm-1_per_GPa": 2.7, "kinetic_energy_and_motion": "Zr 100%"}, {"frequency_cm-1": 188, "symmetry": "A2u", "allowed_in": "infrared", "gruneisen_parameter": 1.9, "slope_cm-1_per_GPa": 2.9, "kinetic_energy_and_motion": "Al 63%, Zr 37%"}, {"frequency_cm-1": 189, "symmetry": "B2u", "allowed_in": "neither Raman nor infrared", "gruneisen_parameter": 1.75, "slope_cm-1_per_GPa": 2.7, "kinetic_energy_and_motion": "Zr 100%"}, {"frequency_cm-1": 195, "symmetry": "B1g", "allowed_in": "neither Raman nor infrared", "gruneisen_parameter": 1.19, "slope_cm-1_per_GPa": 1.9, "kinetic_energy_and_motion": "Zr 100%"}, {"frequency_cm-1": 200, "symmetry": "E1u", "allowed_in": "infrared", "gruneisen_parameter": 1.79, "slope_cm-1_per_GPa": 2.9, "kinetic_energy_and_motion": "Al 63%, Zr 37%"}, {"frequency_cm-1": 207, "symmetry": "E2g", "allowed_in": "Raman", "gruneisen_parameter": 1.71, "slope_cm-1_per_GPa": 2.9, "kinetic_energy_and_motion": "Al 67%, Zr 33%"}, {"frequency_cm-1": 249, "symmetry": "E1g", "allowed_in": "Raman", "gruneisen_parameter": 1.57, "slope_cm-1_per_GPa": 3.2, "kinetic_energy_and_motion": "Al 100%"}, {"frequency_cm-1": 262, "symmetry": "E1u", "allowed_in": "infrared", "gruneisen_parameter": 1.43, "slope_cm-1_per_GPa": 3.1, "kinetic_energy_and_motion": "Al 100%"}, {"frequency_cm-1": 268, "symmetry": "B1g", "allowed_in": "neither Raman nor infrared", "gruneisen_parameter": 1.72, "slope_cm-1_per_GPa": 3.8, "kinetic_energy_and_motion": "Al 100%"}, {"frequency_cm-1": 304, "symmetry": "E2u", "allowed_in": "neither Raman nor infrared", "gruneisen_parameter": 1.63, "slope_cm-1_per_GPa": 4.1, "kinetic_energy_and_motion": "Al 99%"}, {"frequency_cm-1": 329, "symmetry": "B2u", "allowed_in": "neither Raman nor infrared", "gruneisen_parameter": 1.44, "slope_cm-1_per_GPa": 3.9, "kinetic_energy_and_motion": "Al 100%"}, {"frequency_cm-1": 359, "symmetry": "E2g", "allowed_in": "Raman", "gruneisen_parameter": 1.42, "slope_cm-1_per_GPa": 4.2, "kinetic_energy_and_motion": "Al 100%"}, {"frequency_cm-1": 368, "symmetry": "E1u", "allowed_in": "infrared", "gruneisen_parameter": 1.43, "slope_cm-1_per_GPa": 4.3, "kinetic_energy_and_motion": "Al 100%"}, {"frequency_cm-1": 382, "symmetry": "A2u", "allowed_in": "infrared", "gruneisen_parameter": 1.64, "slope_cm-1_per_GPa": 5.2, "kinetic_energy_and_motion": "Al 100%"}, {"frequency_cm-1": 471, "symmetry": "A1g", "allowed_in": "Raman", "gruneisen_parameter": 1.45, "slope_cm-1_per_GPa": 5.6, "kinetic_energy_and_motion": "Al 100%"}, {"frequency_cm-1": 481, "symmetry": "B2u", "allowed_in": "neither Raman nor infrared", "gruneisen_parameter": 1.49, "slope_cm-1_per_GPa": 5.9, "kinetic_energy_and_motion": "Al 100%"}], "bulk_modulus_GPa": 121, "percent_change_of_axes_for_1_percent_of_volume": {"a": 0.32, "c": 0.35}}, "ground_state": {"method": "r²SCAN", "program": "dft", "energy_above_hull_meV_per_atom": 0, "magnetic_order": "none"}, "notes_on_the_results": {"notes": ["If it's really a metal, free electrons largely hide the infrared lines.", "A separate calculation of its harmonic spectrum, by frozen waves, found no imaginary mode at its own wavevectors.", "The remaining notes are on the crystal's structure and ground state.", "Learned potentials relaxed some other structures of this formula and put them higher, and DFT didn't calculate them, so one may still be lower."]}, "run_times": {"this_property": ["r²SCAN relaxation in a fixed cell, 3 runs (12 atoms, 600 k-points, 3 steps): 28 to 55 s each on 4 vCPUs, summing to 2.1 min.", "r²SCAN relaxation in a fixed cell, 2 runs (12 atoms, 600 k-points, 2 steps): 11 to 12 s each on 16 vCPUs (AMD EPYC).", "r²SCAN DFPT Γ-point phonons with their ground state, 3 runs (12 atoms, 600 k-points): 4.7 to 5.5 min each on 16 vCPUs (AMD EPYC), summing to 15 min.", "Together these used 4.3 vCPU-hours."]}}